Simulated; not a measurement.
{"formula": "LiAlB14", "space_group": "Imma", "property": "Seebeck coefficient against doping and temperature", "of": {"carriers": "electrons"}, "method": {"name": "Boltzmann equation at a constant relaxation time, on r²SCAN's bands with spin–orbit coupling", "program": "The DFT code and BoltzTraP2 26.3.1", "known_error": "In our only tests with gaps over 1 eV in r²SCAN, on three oxides and TiCoSb, whose gaps reach 2.2 eV, it fell short of all 14 measured coefficients, typically by a third."}, "notes": ["BoltzTraP2 interpolated the bands from 235 k-points that symmetry leaves distinct, and misses further points near the edges by about 1 meV.", "Each mass is that of one parabolic band with as many electrons and the same conductivity or Seebeck coefficient.", "The values without an axis are for grains of all orientations side by side.", "While one sign of carrier conducts, the coefficient depends on how the relaxation time changes with energy, and not on its length. The second set of values has scattering in proportion to the density of states, which in doped crystals missed measurements by more, nearly always falling short, and sometimes had the wrong sign.", "The highest power factor is sought among the dopings of 10¹⁷ to 10²¹ per cm³ that give the coefficient the carriers' own sign, and leave the Fermi level within 0.5 eV of the gap.", "Doping only moves the Fermi level in the static crystal's bands, which is crude at 10²¹ per cm³. Phonon drag and polarons are left out, and whether the crystal can be so doped or so heated isn't calculated.", "The remaining notes are on the crystal's structure and ground state.", "The gap in r²SCAN is typically 20 to 30% too narrow, by our tests."], "structure": {"cell": {"a": 5.84, "b": 10.319, "c": 8.12}, "sites": [["Li", "4e", 0, 0.25, 0.6493], ["Al", "4c", 0.25, 0.25, 0.25], ["B", "8h", 0, 0.0856, 0.1696], ["B", "8h", 0, 0.1498, 0.3802], ["B", "8h", 0, 0.1665, 0.9678], ["B", "16j", 0.1589, 0.0622, 0.8357], ["B", "16j", 0.2489, 0.0799, 0.0435]], "relaxed_in": "r²SCAN", "starting_structure": "a calculated one from the Materials Project"}, "values": {"net_doping_per_cm3": [1e+18, 1e+19, 1e+20, 1e+21], "seebeck_coefficient_microvolt_per_K": {"300 K": [-456, -261, -97, -23], "600 K": [-546, -349, -164, -45], "900 K": [-598, -401, -211, -67]}, "seebeck_coefficient_with_scattering_by_density_of_states_microvolt_per_K": {"300 K": [-405, -215, -66, -4], "600 K": [-495, -300, -121, -15], "900 K": [-546, -349, -161, -28]}, "seebeck_coefficient_by_axis_microvolt_per_K": {"a": {"300 K": [-454, -259, -95, -15], "600 K": [-541, -344, -159, -31], "900 K": [-590, -392, -201, -48]}, "b": {"300 K": [-457, -263, -99, -30], "600 K": [-549, -353, -169, -57], "900 K": [-606, -409, -219, -81]}, "c": {"300 K": [-459, -265, -101, -26], "600 K": [-552, -355, -171, -52], "900 K": [-607, -410, -220, -76]}}, "conductivity_over_relaxation_time_1e18_per_ohm_m_s": {"300 K": [0.066, 0.65, 6.3, 48], "600 K": [0.063, 0.62, 6.1, 47], "900 K": [0.059, 0.59, 5.8, 46]}, "conductivity_over_relaxation_time_by_axis_1e18_per_ohm_m_s": {"a": {"300 K": [0.1, 1.0, 9.4, 60], "600 K": [0.094, 0.93, 8.9, 58], "900 K": [0.086, 0.86, 8.2, 55]}, "b": {"300 K": [0.066, 0.66, 6.4, 58], "600 K": [0.064, 0.64, 6.3, 57], "900 K": [0.063, 0.62, 6.2, 57]}, "c": {"300 K": [0.03, 0.3, 3.0, 27], "600 K": [0.03, 0.3, 3.0, 27], "900 K": [0.03, 0.3, 2.9, 26]}}, "undoped_seebeck_coefficient_microvolt_per_K": {"900 K": -355}, "undoped_seebeck_coefficient_with_scattering_by_density_of_states_microvolt_per_K": {"900 K": -653}, "undoped_seebeck_coefficient_by_axis_microvolt_per_K": {"a": {"900 K": -555}, "b": {"900 K": -255}, "c": {"900 K": -124}}, "undoped_conductivity_over_relaxation_time_1e18_per_ohm_m_s": {"900 K": 0.0011}, "undoped_conductivity_over_relaxation_time_by_axis_1e18_per_ohm_m_s": {"a": {"900 K": 0.0014}, "b": {"900 K": 0.0013}, "c": {"900 K": 0.00066}}, "undoped_carriers_of_each_sign_per_cm3": {"900 K": 1.3e+16}, "fermi_level_above_the_conduction_band_bottom_eV": {"300 K": [-0.07, -0.01, 0.1, 0.43], "600 K": [-0.2, -0.08, 0.07, 0.42], "900 K": [-0.35, -0.17, 0.04, 0.41]}, "conductivity_mass_in_electron_masses": {"300 K": [0.43, 0.43, 0.45, 0.58], "600 K": [0.45, 0.45, 0.46, 0.59], "900 K": [0.47, 0.48, 0.49, 0.61]}, "seebeck_mass_in_electron_masses": {"300 K": [0.75, 0.75, 0.75, 0.76], "600 K": [0.75, 0.75, 0.75, 0.76], "900 K": [0.75, 0.75, 0.76, 0.76]}, "highest_power_factor_over_relaxation_time_1e10_W_per_m_K2_s": {"300 K": 6.3, "600 K": 17, "900 K": 29}, "doping_at_that_power_factor_per_cm3": {"300 K": 5e+19, "600 K": 1e+20, "900 K": 2e+20}, "seebeck_coefficient_at_that_power_factor_microvolt_per_K": {"300 K": -134, "600 K": -140, "900 K": -146}, "gap_of_these_bands_eV": 1.44}, "ground_state": {"method": "r²SCAN", "program": "dft", "energy_above_hull_meV_per_atom": 0, "magnetic_order": "none"}, "notes_on_the_results": {"notes": ["The bands have a gap of 1.44 eV, against a gap of 1.44 eV without spin–orbit coupling.", "Within 0.3 eV of their bottom, the conduction bands have minima at a point near k = (0.26, 0, 0) (2 valleys). Here k is in the reciprocal axes of the conventional cell. Valleys with a barrier of under 15 meV between them count as one.", "The undoped values hang on the gap, and the coefficient above all on the assumption that electrons and holes have the same relaxation time. At 900 K they hold only for a perfect crystal, since a real one's defects can outnumber so few carriers. At 300 and 600 K the gap is too wide for the sums to give them."]}, "run_times": {"this_property": ["r²SCAN+SOC single point with band energies, 3 runs (32 atoms, 45 k-points): from 15 s (bands at 38 k-points) to 35 s (bands at 137 k-points) on 16 vCPUs (AMD EPYC), summing to 80 s.", "BoltzTraP2, band interpolation and Boltzmann transport (32 atoms, 7 bands, 235 irreducible k-points): 4 s on 4 vCPUs (AMD EPYC).", "BoltzTraP2, band interpolation and search for valleys (32 atoms, 7 bands, 235 irreducible k-points): 2 s on 4 vCPUs (AMD EPYC).", "Together these used 22 vCPU-minutes."]}}